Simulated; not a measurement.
{"property": "how strain changes a hop's barrier", "host": "polar Hf0.5Zr0.5O2 with its cations ordered", "formula": "HfZrO4", "defect": "an interstitial He", "symbol": "He_i", "method": "Plane-wave PAW DFT, in a supercell of 144 sites with one k-point away from Γ, Gaussian smearing of 0.01 eV and no symmetry, at 0 K and without vibrations, dispersion or spin–orbit coupling. The starts are the lowest form and the highest saddle of the lowest path for long-range travel that a search with elastic bands had found in r²SCAN, without strain and with an older build. r²SCAN relaxed the atoms to 0.005 eV/Å without strain, and to 0.01 at each strain of the series. The saddle, to twice those forces, came from a minimum-mode search that tested its curvature and order once but not its ends, and was mostly followed by relaxations across that mode and our own Newton steps along it. HSE06 and PBEsol each moved the atoms again, without strain. Each method has its own lattice and elastic constants, and its cutoff's middle is 570 eV in r²SCAN, 510 eV in HSE06 and 510 eV in PBEsol. Each relaxed cell was searched for lower electronic states. A strained one starts from the unstrained structure and magnetic order, so another form may come lower under strain. Dipoles come from the stress less the perfect supercell's, averaged over the defect's own symmetry.", "known_error": "This kind missed its check against measurements. The main methods missed five measured migration volumes, all small, by 93% of their mean size on average. Only one was in a host with a gap, germanium, where r²SCAN has the right sign but over twice the size. No saddle's anisotropy was checked. A migration volume can depend on the supercell's size, mostly in oxides and Ge. In r²SCAN a larger supercell changed 13 of 77 migration volumes by over 10% and 0.5 Å³, with a median of 19% among those. Ten of them were among the 32 in oxides, and two among the five in Ge.", "definitions": "Strain and stress are positive in tension. The conventional cell's a lies along x and its b in the plane of x and y, and tensors are listed as xx, yy, zz, yz, xz and xy. The elastic dipole is minus the formation energy's slope in the strain, with the atoms' chemical potentials fixed. The relaxation volume is that energy's slope in the pressure, where 1 Å³ is 6.24 meV/GPa. It's the crystal's change of volume at a fixed number of sites. An atom's listed neighbours are only its nearest, and may leave out bonds that are over about a tenth longer. The barrier is the saddle's energy over the lowest form's, which needn't lie beside it, and leaves out the defect's formation. The migration dipole is the saddle's less the mean over the lowest form's orientations, and a positive migration volume means that pressure raises the barrier. Under biaxial strain the crystal is a film on the named plane with a free face, and under uniaxial stress a bar along the named direction with free sides, both by linear elasticity.", "notes": ["Another form lay within 0.15 eV of the lowest, and could fall below it under strain.", "Another path's top lay within 0.15 eV of this saddle, and could come lower under strain.", "This charge needn't be the stable one at a given Fermi level.", "Without strain, one such path runs only within one plane, or any equivalent one, and the search found none as low that spreads further."], "host_crystal": {"space_group": "Pc", "a_b_c_Å": {"r²SCAN": [5.265, 5.051, 5.078], "HSE06": [5.256, 5.046, 5.072], "PBEsol": [5.242, 5.034, 5.056]}, "β_in_r²SCAN_degrees": 90.2, "volume_per_atom_Å3": {"r²SCAN": 11.25, "HSE06": 11.21, "PBEsol": 11.12}, "bulk_modulus_GPa": {"r²SCAN": 214, "HSE06": 215, "PBEsol": 215}, "elastic_constants_in_r²SCAN_GPa": {"C11": 374, "C12": 143, "C13": 108, "C15": -1, "C22": 404, "C23": 130, "C25": 3, "C33": 395, "C35": 2, "C44": 92, "C46": -2, "C55": 89, "C66": 130}, "band_gap_eV": {"r²SCAN": 4.47, "HSE06": 5.63, "PBEsol": 3.93}, "gap_under_pressure_meV_per_GPa": {"r²SCAN": 13.0, "HSE06": 10.9, "PBEsol": 14.0}}, "lowest_form": {"charge": 0, "net_spin_μB": 0, "structure_in_r²SCAN": {"point_group_within_0.1_Å": "1", "in_words": "One He lies between the sites, with 2 O at 2.00 to 2.04 Å, 3 O at 2.21 to 2.24 Å and 1 Zr at 2.23 Å. The host's other largest moves are O by 0.36 Å.", "nearest_atoms_Å": ["He 0.00 0.00 0.00", "O -1.04 -1.07 -1.33", "O 1.35 1.22 0.93", "O 0.52 -1.58 1.46", "Zr -0.31 0.15 2.21", "O -1.36 1.53 0.91", "O 1.05 1.13 -1.62"]}, "Bader_charges_and_volumes_in_r²SCAN": "He -0.06 e and 4.5 Å³; the perfect host's Hf +2.73 e and 9.8 Å³; the perfect host's O -1.36 e and 12.0 Å³; the perfect host's Zr +2.70 e and 9.9 Å³", "elastic_dipole_eV": {"r²SCAN": [4.6, 7.2, 5.8, 0.1, 0.0, 1.1], "HSE06": [4.5, 6.9, 5.7, 0.1, 0.0, 1.1], "PBEsol": [4.3, 6.9, 5.8, 0.0, 0.1, 1.0]}, "relaxation_volume_Å3": {"r²SCAN": 4.3, "HSE06": 4.1, "PBEsol": 4.2}}, "saddle": {"charge": 0, "net_spin_μB": 0, "structure_in_r²SCAN": {"point_group_within_0.1_Å": "1", "in_words": "One He lies between the sites, with 3 O at 1.92 to 2.04 Å, 1 Hf at 2.11 Å, 1 Zr at 2.19 Å and 1 O at 2.26 Å. One O has 1 He at 1.97 Å and 2 Hf at 1.99 to 2.12 Å, and lies 0.71 Å from a site of O, which in the perfect crystal has 3 neighbours at a mean 2.11 Å.", "nearest_atoms_Å": ["O 0.59 -0.04 0.79", "He -0.59 0.04 -0.79", "O -0.76 0.23 -2.69", "Hf 1.35 1.80 0.93", "O -2.21 0.81 0.18", "Hf -1.34 -0.90 0.94", "Zr 1.06 -0.98 -1.80", "O -0.26 -2.17 -0.46"]}, "Bader_charges_and_volumes_in_r²SCAN": "He -0.06 e and 4.4 Å³; O -1.34 e and 12.1 Å³", "elastic_dipole_eV": {"r²SCAN": [2.4, -1.7, 7.7, 3.7, 0.1, -0.3], "HSE06": [2.5, -1.4, 8.1, 3.8, 0.4, -0.4], "PBEsol": [2.5, -1.4, 6.7, 3.8, -0.3, -0.3]}, "relaxation_volume_Å3": {"r²SCAN": 2.3, "HSE06": 2.5, "PBEsol": 2.1}}, "hop": {"largest_moves_between_its_ends": "He by (2.6, 2.4, 0.0) Å", "barrier_eV": {"r²SCAN": 1.4, "HSE06": 1.47, "PBEsol": 1.29}, "migration_dipole_eV": {"r²SCAN": [-2.3, -8.9, 1.9, 3.7, 0.1, -0.3], "HSE06": [-2.0, -8.3, 2.5, 3.8, 0.4, -0.4], "PBEsol": [-1.8, -8.3, 1.0, 3.8, -0.4, -0.3]}, "migration_volume_Å3": {"r²SCAN": -2.1, "HSE06": -1.7, "PBEsol": -2.1}, "slopes_of_the_barrier": {"meV_per_%_of_biaxial_strain": {"(0 0 1)": {"r²SCAN": 123, "HSE06": 118, "PBEsol": 107}}, "meV_per_%_of_strain_under_uniaxial_stress": {"[1 0 0]": {"r²SCAN": -1, "HSE06": 0, "PBEsol": -7}}}, "classical_rates_with_an_assumed_prefactor_of_1e13_per_s": {"at_400_°C": {"log10_of_hops_per_s": {"r²SCAN": 2.5, "HSE06": 2.0, "PBEsol": 3.3}, "factor_at_1_GPa_of_pressure": {"r²SCAN": 1.2, "HSE06": 1.2, "PBEsol": 1.2}, "range_of_the_methods_in_decades": 1.3}}}, "agreement_of_the_methods": "Each of the defect's volumes and slopes has 3 methods. Of the 4 that aren't close to zero, they agree on every sign, and their range is a median 13% of the largest size.", "series_in_r²SCAN": {"hydrostatic_pressure": {"volume_change_%": [-1.5, 0.0, 1.5], "pressure_GPa": [3.35, 0.0, -3.07], "lowest_form": {"change_in_formation_energy_meV": [90, 0, -84], "mean_distance_from_He_to_its_3_nearest_O_Å": [2.069, 2.082, 2.095]}, "saddle": {"change_in_formation_energy_meV": [44, 0, -48], "mean_distance_from_He_to_its_3_nearest_O_Å": [1.97, 1.976, 1.983]}, "barrier_eV": [1.351, 1.397, 1.432]}, "biaxial_strain_on_(0 0 1)": {"strain_%": [-2.0, -1.0, 0.0, 1.0, 2.0], "stress_GPa": [-10.07, -4.84, 0.0, 4.34, 8.03], "volume_change_per_unit_strain": 1.4, "lowest_form": {"change_in_formation_energy_meV": [171, 84, 0, -83, -166], "mean_distance_from_He_to_its_3_nearest_O_Å": [2.066, 2.074, 2.082, 2.093, 2.106]}, "saddle": {"change_in_formation_energy_meV": [-91, -42, 0, 38, 67], "mean_distance_from_He_to_its_3_nearest_O_Å": [1.979, 1.977, 1.976, 1.976, 1.944]}, "barrier_eV": [1.135, 1.27, 1.397, 1.517, 1.63]}, "uniaxial_stress_along_[1 0 0]": {"strain_%": [-1.0, 0.0, 1.0], "stress_GPa": [-3.23, 0.0, 3.01], "volume_change_per_unit_strain": 0.53, "lowest_form": {"change_in_formation_energy_meV": [14, 0, -16], "mean_distance_from_He_to_its_3_nearest_O_Å": [2.083, 2.082, 2.083]}, "saddle": {"change_in_formation_energy_meV": [15, 0, -15], "mean_distance_from_He_to_its_3_nearest_O_Å": [1.978, 1.976, 1.974]}, "barrier_eV": [1.398, 1.397, 1.397]}}, "run_times": ["r²SCAN relaxation and search for lower states of the perfect supercell, in the DFT code (144 atoms): 185 s on 8 vCPUs (AMD EPYC).", "r²SCAN relaxation and search for lower states, in the DFT code (145 atoms): 182 s on 8 vCPUs (AMD EPYC).", "r²SCAN relaxations and searches for lower states under strain of the perfect supercell, in the DFT code, 3 runs (144 atoms): 378 to 863 s each on 8 vCPUs (AMD EPYC).", "r²SCAN relaxations and searches for lower states under strain, in the DFT code (145 atoms): 1,859 s on 8 vCPUs (AMD EPYC).", "r²SCAN saddle search and search for lower states, in the DFT code (145 atoms): 583 s on 8 vCPUs (AMD EPYC).", "r²SCAN saddle searches and searches for lower states under strain, in the DFT code (145 atoms): 2,766 s on 8 vCPUs (AMD EPYC).", "HSE06 relaxation and search for lower states of the perfect supercell, in the DFT code (144 atoms): 38 s on one H100.", "HSE06 relaxation and search for lower states, in the DFT code (145 atoms): 35 s on one H200.", "HSE06 saddle search and search for lower states, in the DFT code (145 atoms): 41 s on one H200.", "PBEsol relaxation and search for lower states of the perfect supercell, in the DFT code (144 atoms): 92 s on 8 vCPUs (AMD EPYC).", "PBEsol relaxation and search for lower states, in the DFT code (145 atoms): 124 s on 8 vCPUs (AMD EPYC).", "PBEsol saddle search and search for lower states, in the DFT code (145 atoms): 155 s on 8 vCPUs (AMD EPYC)."]}